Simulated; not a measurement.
{"formula": "Ba2Ti2O5", "space_group": "Pmmm", "property": "a calculation that gave no result", "of": {"calculation": "the spins' linear response", "settings": {"transition": "Curie", "functional": "r2SCAN"}}, "method": {"name": "the spins' linear response, for the crystal as relaxed in r²SCAN+U (U = 1.4 eV on Ti)", "program": "dft"}, "notes": ["The remaining notes are on the crystal's structure and ground state.", "r²SCAN+U can choose the wrong magnetic order, or give one to a crystal that really has none."], "caution": "The crystal's structure or ground state is in some doubt; see the notes after the results.", "structure": {"cell": {"a": 4.008, "b": 4.04, "c": 8.001}, "sites": [["Ba", "2q", 0, 0, 0.2426], ["Ti", "1f", 0.5, 0.5, 0], ["Ti", "1h", 0.5, 0.5, 0.5], ["O", "1b", 0.5, 0, 0], ["O", "1e", 0, 0.5, 0], ["O", "1g", 0, 0.5, 0.5], ["O", "2t", 0.5, 0.5, 0.2534]], "relaxed_in": "r²SCAN+U (U = 1.4 eV on Ti)", "starting_structure": "a calculated one from the Open Quantum Materials Database"}, "ground_state": {"method": "r²SCAN+U", "program": "dft", "energy_above_hull_meV_per_atom": 34, "magnetic_order": "ferromagnetic", "kind_of_order_is_decided_in_this_method": false}, "notes_on_the_results": {"notes": ["The calculation in r²SCAN gave no ordering temperature. The response leaves out the U with which the crystal was relaxed. On the response's finer mesh some of its spins lose over half of their moment, which makes it another magnetic state, so there are no values.", "The remaining notes are on the crystal's structure and ground state.", "The lowest calculated mixture of competing phases rests on the fitted energy of Ti, with which that metal's compounds are usually off by 0.1 eV for each of its atoms, and seldom by over 0.3. Alloys and other metal-rich compounds of Ti are left out in r²SCAN+U, and one of them might lower the mixture.", "The magnetic order is undecided, since the lowest states are too close to rank with confidence.", "The crystal comes out as a metal with its U, which suits insulators: a U favours moments, and an order of charges or orbitals that would open a gap can be missed."]}, "run_times": {"this_calculation": ["r²SCAN single point (9 atoms, 144 k-points, spin-polarised, light settings): 64 s on 4 vCPUs (AMD EPYC).", "r²SCAN single point with exchange couplings (9 atoms, 648 k-points, spin-polarised): 13 min on 16 vCPUs (AMD EPYC).", "Together these used 3.5 vCPU-hours."]}}